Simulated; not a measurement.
{"formula": "BaYPd2Al4", "space_group": "Amm2", "property": "relaxed structure and formation energy", "method": {"name": "r²SCAN", "program": "dft", "known_error": "On alloys and other crystals with few anions or none in our tests, it missed measured formation enthalpies by 0.05 eV per atom and volumes by 1.5% on average. Its competing phases and elements may have used any of our builds. Put on one zero, their energies agreed within 0.13 meV per atom in nine of ten, but about one magnetic run in fifty ended in another state."}, "notes": ["A learned potential took the relaxation's first steps, and DFT finished it. No distortion of lower symmetry was looked for, except any that an order of spins or orbitals brings, so the crystal may be unstable against one.", "The hull is built from a list of measured and predicted phases of these elements, in the same method. Most of those were relaxed by a learned potential and then loosely by DFT, which in a few left the potential's cell as it was.", "In our tests the cohesive energies of 22 transition metals missed by 0.4 eV per atom on average, and a compound carries its elements' errors in proportion.", "The states at the Fermi level are averaged over about 0.1 eV.", "A label such as Pd1 counts that element's sites, in the structure's order.", "Our list of phases has no other structure of this formula, so none was compared."], "values": {"formation_energy_eV_per_atom": -0.638, "energy_above_hull_meV_per_atom": 104, "cohesive_energy_eV_per_atom": 4.23, "band_gap_eV": 0.0, "states_at_fermi_level_per_eV_per_atom": 0.56, "unenhanced_sommerfeld_coefficient_mJ_per_K2_per_mol_of_atoms": 1.32, "density_g_per_cm3": 5.2, "volume_Å3_per_atom": 21.82, "magnetic_order": "none", "dimensions_of_bonding": 3, "is_polar": true, "nearest_neighbours_Å": {"Pd–Al": 2.52, "Y–Pd": 3.02, "Ba–Pd": 3.04}, "neighbours": {"Ba": "3 Pd (1 at 3.04 and 2 at 3.34 Å), 10 Al (4 at 3.46, 2 at 3.47 and 4 at 3.59 Å) and 2 Y at 3.85 Å", "Y": "3 Pd (1 at 3.02 and 2 at 3.35 Å), 10 Al (4 at 3.33, 2 at 3.34 and 4 at 3.59 Å) and 2 Ba at 3.85 Å", "Pd1": "6 Al (2 at 2.60 and 4 at 2.64 Å) and 3 Ba (1 at 3.04 and 2 at 3.34 Å)", "Pd2": "6 Al (2 at 2.52 and 4 at 2.54 Å) and 3 Y (1 at 3.02 and 2 at 3.35 Å)", "Al1": "3 Pd (1 at 2.52 and 2 at 2.64 Å), 3 Al (2 at 2.83 and 1 at 2.98 Å), 2 Y at 3.33 Å and 3 Ba (1 at 3.47 and 2 at 3.59 Å)", "Al2": "3 Pd (2 at 2.54 and 1 at 2.60 Å), 3 Al (1 at 2.69 and 2 at 2.83 Å), 3 Y (1 at 3.34 and 2 at 3.59 Å) and 2 Ba at 3.46 Å"}, "lowest_mixture_of_other_formulas": [{"formula": "YPd2Al3", "space_group": "P6/mmm", "share_of_atoms": 0.75, "formation_energy_eV_per_atom": -0.902, "structure_is_by_analogy": true}, {"formula": "Ba4Al5", "space_group": "P6_3/mmc", "share_of_atoms": 0.225, "formation_energy_eV_per_atom": -0.292, "structure_is_from": "the Materials Project"}, {"formula": "Ba", "share_of_atoms": 0.025}], "energy_above_that_mixture_meV_per_atom": 104}, "structure": {"cell": {"a": 7.356, "b": 4.218, "c": 11.254}, "sites": [["Ba", "2a", 0, 0, 0], ["Y", "2b", 0.5, 0, 0.1009], ["Pd", "2a", 0, 0, 0.2703], ["Pd", "2b", 0.5, 0, 0.8325], ["Al", "4c", 0.2025, 0, 0.722], ["Al", "4c", 0.3174, 0, 0.3724]], "relaxed_in": "r²SCAN", "before_relaxation": {"source": "a calculated one from the Open Quantum Materials Database", "space_group": "Amm2", "cell": {"a": 7.376, "b": 4.243, "c": 11.114}, "sites": [["Ba", "2a", 0, 0, 0], ["Y", "2b", 0.5, 0, 0.1066], ["Pd", "2a", 0, 0, 0.2725], ["Pd", "2b", 0.5, 0, 0.8353], ["Al", "4c", 0.2031, 0, 0.7206], ["Al", "4c", 0.3169, 0, 0.3811]]}}, "notes_on_the_results": {"notes": ["The formation energy is relative to bcc Ba, hcp Y (ferromagnetic in r²SCAN, unlike the real metal; the moments lower that metal by about 40 meV per Y atom), fcc Pd (ferromagnetic in r²SCAN, unlike the real metal; the moments lower that metal by about 10 meV per Pd atom) and fcc Al.", "No lower state came from starting with parallel spins."]}, "run_times": {"relaxation_and_ground_state": ["The learned potential PET-MAD, first guess at the structure, which DFT may not use (8 atoms): 14 s on 4 vCPUs (AMD EPYC).", "r²SCAN single point, 5 runs (8 atoms): from 15 s (240 k-points, light settings) to 45 s (540 k-points) on 4 vCPUs (Intel Xeon), summing to 2.6 min.", "r²SCAN relaxation (8 atoms, 240 k-points, 6 steps): 15 s on 16 vCPUs (Intel Xeon).", "r²SCAN single point with band energies (8 atoms, 300 k-points, bands at 244 k-points): 6 s on 16 vCPUs (AMD EPYC).", "Together these used 17 vCPU-minutes."]}}